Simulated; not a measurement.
{"formula": "Sc4Ru2PdGa", "space_group": "R-3m", "property": "Mössbauer parameters", "of": {"nucleus": "99Ru"}, "method": {"name": "r²SCAN", "program": "dft", "known_error": "In our tests its isomer shifts missed 11 measured ones by 0.06 mm/s on average, of a range of 1.9."}, "notes": ["The parameters are for atoms at rest. Velocities are for the γ ray of 89.4 keV. The coupling is eQVzz, for the excited level's tabulated quadrupole moment Q of +231 mb (Stone, IAEA, INDC(NDS)-0833, 2021).", "The isomer shift is against Ru metal, from the density at the nucleus by a straight line that is fitted to the measured shifts of 11 sites. Four of those are complex ions, which we calculated in salts of our own choice. We haven't compared this nucleus's calculated couplings with measured ones."], "caution": "Some of these results are doubtful; see the notes after them.", "structure": {"cell": {"a": 4.584, "c": 22.604}, "sites": [["Sc", "6c", 0, 0, 0.1233], ["Sc", "6c", 0, 0, 0.374], ["Ru", "6c", 0, 0, 0.2487], ["Pd", "3a", 0, 0, 0], ["Ga", "3b", 0, 0, 0.5]], "relaxed_in": "r²SCAN", "starting_structure": "a calculated one from the Alexandria database"}, "values": {"sites": {"Ru": {"isomer_shift_mm_per_s": 0.01, "quadrupole_coupling_mm_per_s": -0.11, "Vzz_1e21_V_per_m2": -1.37, "asymmetry": 0, "Vzz_axis": "along c (towards a neighbouring Sc)"}}}, "ground_state": {"method": "r²SCAN", "program": "dft", "energy_above_hull_meV_per_atom": 58, "magnetic_order": "none"}, "notes_on_the_results": {"notes": ["At Ru, a coarser mesh of k-points changes the quadrupole coupling by 0.01 mm/s.", "By Löwdin's projections, Ru's d orbitals hold 7.57 electrons, and dxy + dx²−y² − (dxz + dyz)/2 − dz² is 0.00, with z along the axis of Vzz. These counts move charge from anions to cations, so they compare only between sites with like neighbours, and to about 0.03 electron. A positive imbalance makes Vzz more positive, but uneven p orbitals, which aren't counted, often outweigh it."]}, "run_times": {"this_property": ["r²SCAN single point with electric field gradients (8 atoms, 2,916 k-points): 13 s on 16 vCPUs (AMD EPYC).", "r²SCAN single point with electric field gradients (8 atoms, 1,372 k-points): 22 s on 4 vCPUs (AMD EPYC).", "r²SCAN single point (8 atoms, 864 k-points): 24 s on 4 vCPUs (AMD EPYC).", "Together these used 6.5 vCPU-minutes."]}}